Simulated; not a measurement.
{"formula": "AgZn2GaO4", "space_group": "I-42m", "property": "Raman spectrum", "method": {"name": "harmonic modes at Γ, from force constants, Born charges and Raman tensors by perturbation theory in r²SCAN, with Placzek's formula for a powder's areas at 532 nm and 300 K, off resonance", "program": "The DFT code, with our own scripts for the modes, their symmetries and their areas", "known_error": "In our tests on 40 insulators, half of 110 measured Raman lines were met within 1.4%, and nine in ten within 7%; the line of largest area was the one that is measured strongest in 8 of 10 crystals (whose spectra we took from memory), and no efficiency was set against a measured one."}, "notes": ["Strongest means of largest area. Widths aren't calculated, and a narrow line may stand taller.", "Only a few kinds of bond are examined in naming a mode's motion, so it may also stretch others.", "Stability away from Γ wasn't calculated.", "The remaining notes are on the crystal's structure and ground state.", "r²SCAN puts Cu's and Ag's filled d levels too high, so such a compound's gap is typically 0.8 to 1.5 eV too narrow, and can close."], "caution": "Some of these results are doubtful; see the notes after them.", "structure": {"cell": {"a": 4.84, "c": 8.588}, "sites": [["Ag", "2a", 0, 0, 0], ["Zn", "4d", 0, 0.5, 0.25], ["Ga", "2b", 0, 0, 0.5], ["O", "8i", 0.2091, 0.2091, 0.3637]], "relaxed_in": "r²SCAN", "starting_structure": "a calculated one from the Alexandria database"}, "values": {"lines_allowed_by_symmetry": 14, "strongest_line_cm-1": 652, "strongest_line_percent_of_area": 45, "strongest_line_efficiency_1e-9_per_cm_per_sr": 640, "total_efficiency_1e-9_per_cm_per_sr": 1400, "lines": [{"frequency_cm-1": 68, "symmetry": "E", "area_percent_of_strongest": 2, "kinetic_energy_and_motion": "Ag 58%, Zn 29%"}, {"frequency_cm-1": 75, "symmetry": "B2", "area_percent_of_strongest": "<1", "kinetic_energy_and_motion": "Ag 69%"}, {"frequency_cm-1": 128, "symmetry": "B1", "area_percent_of_strongest": "<1", "kinetic_energy_and_motion": "Zn 97%"}, {"frequency_cm-1": 171, "symmetry": "E", "area_percent_of_strongest": "<1", "kinetic_energy_and_motion": "Zn 60%, Ga 33%"}, {"frequency_cm-1": 231, "symmetry": "E", "area_percent_of_strongest": 3, "kinetic_energy_and_motion": "Zn 55%, Ga 24%"}, {"frequency_cm-1": 243, "symmetry": "B2", "area_percent_of_strongest": 2, "kinetic_energy_and_motion": "Zn 53%, Ga 29%, O 17%"}, {"frequency_cm-1": 329, "symmetry": "B2", "area_percent_of_strongest": 1, "kinetic_energy_and_motion": "O 75%, Ga 24%"}, {"frequency_cm-1": 333, "symmetry": "E", "area_percent_of_strongest": 13, "kinetic_energy_and_motion": "O 82%"}, {"frequency_cm-1": 407, "symmetry": "A1", "area_percent_of_strongest": 95, "kinetic_energy_and_motion": "O 100%"}, {"frequency_cm-1": 432, "symmetry": "E", "area_percent_of_strongest": 2, "kinetic_energy_and_motion": "O 83%"}, {"frequency_cm-1": 447, "symmetry": "B1", "area_percent_of_strongest": "<1", "kinetic_energy_and_motion": "O 97%"}, {"frequency_cm-1": 598, "symmetry": "E", "area_percent_of_strongest": 3, "kinetic_energy_and_motion": "O 89%; stretches Ga–O"}, {"frequency_cm-1": 615, "symmetry": "B2", "area_percent_of_strongest": "<1", "kinetic_energy_and_motion": "O 86%; stretches Ga–O"}, {"frequency_cm-1": 652, "symmetry": "A1", "area_percent_of_strongest": 100, "kinetic_energy_and_motion": "O 100%; stretches Ga–O"}], "optical_modes_by_where_symmetry_allows_them": {"Raman": "2A1 + 2B1", "Raman and infrared": "4B2 + 6E", "neither Raman nor infrared": "A2"}, "mean_electronic_permittivity": 4.93}, "ground_state": {"method": "r²SCAN", "program": "dft", "energy_above_hull_meV_per_atom": 79, "magnetic_order": "none"}, "notes_on_the_results": {"notes": ["The line at 407 cm⁻¹ is 95% as strong as the strongest, so a small error could make them change places.", "In the vibration at 652 cm⁻¹, with the largest move of an atom taken as 0.1 Å, the first-order changes of length include +0.10 Å for Ga–O (1.85 Å long), −0.04 Å for Zn–O (1.99 Å long) and −0.03 Å for Ag–O (2.31 Å long).", "With a least direct gap of only 0.73 eV in r²SCAN, the Raman strengths are rough, and in our test a gap of 1.2 eV gave ZnO the wrong strongest line. They grow fast as a gap narrows, so any error in the gap shows in them, and a laser of 2.33 eV that is near the real gap, or above it, gives other strengths, by resonance.", "Polar modes are given at their transverse frequencies, with only the Raman area that is scattered within about 15 cm⁻¹ of those. Their longitudinal and oblique waves scatter at other frequencies, up to 664 cm⁻¹, and are left out of the lines, the total and the shares."]}, "run_times": {"this_property": ["r²SCAN DFPT Γ-point phonons, permittivity and Born charges with their ground state (8 atoms, 432 k-points, 12×12×12 k-mesh for the density and further k-points of its own for the field's response): 2.1 min on 16 vCPUs (AMD EPYC).", "r²SCAN DFPT Raman tensors and χ⁽²⁾ with their ground state (8 atoms, 5×5×5 k-mesh, 11×11×11 k-mesh for the density and further k-points of its own for the field's response): 4.1 min on 16 vCPUs (AMD EPYC).", "Together these used 99 vCPU-minutes."]}}